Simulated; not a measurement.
{"formula": "Sc2Fe3Ge", "space_group": "P6_3/mmc", "property": "electric field gradients and quadrupole couplings", "method": {"name": "r²SCAN", "program": "dft", "known_error": "In our tests on 74 crystals, none a known magnet or with a U, 83 quadrupole couplings lay typically 10% from the measured ones, but small ones can be far off, and in four salts with nearly degenerate d orbitals Fe's Mössbauer splittings were mostly 1.6 to 3 times too large."}, "notes": ["The gradients are for atoms at rest. Vzz is the tensor's principal value of largest size. A coupling is the size of eQVzz/h, for the isotope's tabulated quadrupole moment Q (Stone, IAEA, INDC(NDS)-0833, 2021).", "The gradients are those of the magnetic state, whose order, uneven filling of the orbitals or slight distortion can give a site a gradient or an asymmetry that the structure's symmetry forbids. Where it makes a site's atoms differ, the largest is given. An NQR line leaves out the hyperfine field of that order, which would split it.", "The remaining notes are on the crystal's structure and ground state.", "r²SCAN puts the magnetic metals Cr, Fe and Co too low in energy beside many of their compounds, so one that has been made can seem unstable, most of all where that element is among its competing phases.", "r²SCAN can give a metal moments that are too large, or that the real one lacks, and can choose the wrong order."], "caution": "Some of these results are doubtful; see the notes after them.", "values": {"sites": {"Sc": {"Vzz_1e21_V_per_m2": -1.22, "asymmetry": 0.0, "Vzz_axis": "along c (towards a neighbouring Sc)", "isotope": "45Sc", "quadrupole_coupling_size_MHz": 6.5, "highest_NQR_line_MHz": 1.39}, "Fe": {"Vzz_1e21_V_per_m2": -6.2, "asymmetry": 0.03}, "Ge": {"Vzz_1e21_V_per_m2": -4.54, "asymmetry": 0.0, "isotope": "73Ge", "quadrupole_coupling_size_MHz": 21.5, "highest_NQR_line_MHz": 3.59}}}, "structure": {"cell": {"a": 5.028, "c": 8.197}, "sites": [["Sc", "4f", "1/3", "2/3", 0.0618], ["Fe", "6h", 0.8273, 0.6546, 0.25], ["Ge", "2a", 0, 0, 0]], "relaxed_in": "r²SCAN", "starting_structure": "a calculated one from the Open Quantum Materials Database"}, "ground_state": {"method": "r²SCAN", "program": "dft", "energy_above_hull_meV_per_atom": 44, "magnetic_order": "antiferromagnetic"}, "notes_on_the_results": {"notes": ["At Fe and Ge, a coarser mesh of k-points may change the gradient by up to a quarter, or by 0.04 × 10²¹ V/m² where it is small."]}, "run_times": {"this_property": ["r²SCAN single point with electric field gradients, 2 runs (12 atoms, spin-polarised): 41 s (600 k-points) and 44 s (1,352 k-points) on 16 vCPUs."]}}